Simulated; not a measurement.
{"material": "amorphous Al₀.₉Sc₀.₁O₁.₅ on GaN", "family": "amorphous insulators on GaN and silicon carbide", "design": {"channel": "GaN", "host": "Al", "guest": "Sc", "share": 0.1, "nitrogen": 0}, "what": "one periodic stack of amorphous Al₀.₉Sc₀.₁O₁.₅ and GaN(0001), with two interfaces", "formula": "Al45Ga120Sc5H18N120O84", "method": "Quenched from the melt with the learned potential PET-MAD, and partly relaxed in r²SCAN with the channel's inner planes held. The barriers use this stack's line-up, HSE06 edges for the channel, and dielectric-dependent PBE0 edges for the vibrating glass. The channel is two mirrored halves, whose backs are capped with hydrogen and face each other across a gap.", "check_against_measurements": {"summary": "Barriers for holes were compared with 18 photoemission values from three groups, mostly of simple oxides on GaN. A change of insulator within one group's values was 0.63 eV off, against 1.03 eV for predicting no change, but among the metal oxides alone it was hardly better than predicting no change. Barriers for electrons failed the same check (1.6 eV off, no better than no change), and oxynitrides, the interface's own dipole and the other properties are unchecked.", "properties": {"barrier for holes": {"bar": "missed, with an error in a change of 0.63 eV, where 0.5 was allowed and predicting no change gives 1.03", "least_change_taken_as_resolved": "0.65 eV"}}, "failed": {"barrier for electrons": "an error in a change of 1.63 eV, against a bar of 0.50 and 1.60 for predicting no change"}}, "known_limit": "Against 12 measured cases on GaN and SiC, ten of this method's conduction edges were within about 0.8 eV, as often high as low. MgO's was about 3 eV too low, and that of an oxide of Al and Ti 1.5 eV too high. So a change in the barrier for electrons between insulators was no better than predicting none.", "caveats": ["By our own rule, a cell is partly crystallised if its cations' strongest Bragg peak is over half a perfect crystal's. Glassy ones have 0.15 to 0.4 of it, and some lie between.", "The hybrid's gaps of these glasses can miss those of real films by about 2 eV either way. Silica's is 9.9 eV against a measured 8.9 (Afanas'ev and Stesmans, 2000), and MgO's barriers on GaN are 2.3 eV for holes and 0.1 for electrons, against a measured 1.2 and 2.8 (Supardan and colleagues, 2019)."], "against_photoemission": "This very pair wasn't compared. In the check's Al₂O₃ on GaN, the insulator's conduction edge over the channel's valence edge is 0.13 eV above the median of 3 series of measurements (whose values span 0.8 eV), and the barrier for holes is within 0.1 eV of the median of 2 series of measurements (whose values span 0.8 eV). This design may miss by another amount.", "quench_ps": 13.8, "partly_crystallised": false, "strongest_bragg_peak_of_the_cations": 0.226, "barriers_ev": {"electrons": 2.177, "holes": 1.669}, "r2scan_gap_at_one_k_point_ev": 1.895, "largest_force_left_ev_angstrom": 0.061, "structure_from_learned_potential": {"lattice_angstrom": [[9.567, 5.524, 0.0], [-9.567, 5.524, 0.0], [0.0, 0.0, 45.533]], "sites_fractional": [["Ga", 0.0058, 0.5018, 0.6157], ["Ga", 0.1655, 0.836, 0.6147], ["Ga", 0.9948, 0.9968, 0.6176], ["Ga", 0.1623, 0.3313, 0.6195], ["Ga", 0.331, 0.6732, 0.6129], ["Ga", 0.337, 0.172, 0.6181], ["Ga", 0.4986, 0.5088, 0.6147], ["Ga", 0.672, 0.8414, 0.6128], ["Ga", 0.504, 0.0075, 0.6175], ["Ga", 0.6681, 0.3409, 0.6173], ["Ga", 0.8331, 0.6694, 0.6121], ["Ga", 0.8388, 0.1716, 0.6157], ["N", 0.1649, 0.6711, 0.6004], ["N", 0.3351, 0.0055, 0.6033], ["N", 0.1663, 0.1662, 0.605], ["N", 0.3277, 0.4992, 0.6029], ["N", 0.5034, 0.8424, 0.6011], ["N", 0.5003, 0.3397, 0.6028], ["N", 0.6656, 0.6704, 0.6001], ["N", 0.8374, 0.0047, 0.6005], ["N", 0.6706, 0.175, 0.6033], ["N", 0.8363, 0.5005, 0.6024], ["N", 0.0004, 0.8371, 0.6008], ["N", 0.0047, 0.3365, 0.6016], ["Ga", 0.1658, 0.667, 0.5583], ["Ga", 0.334, 0.001, 0.5597], ["Ga", 0.1665, 0.1667, 0.5605], ["Ga", 0.3316, 0.4987, 0.5594], ["Ga", 0.5007, 0.8353, 0.5586], ["Ga", 0.5001, 0.3338, 0.5595], ["Ga", 0.6661, 0.667, 0.5579], ["Ga", 0.8347, 0.001, 0.5585], ["Ga", 0.6674, 0.1677, 0.5598], ["Ga", 0.8339, 0.4989, 0.5591], ["Ga", 0.0006, 0.8348, 0.5585], ["Ga", 0.0012, 0.3336, 0.5592], ["N", 0.0, 0.5, 0.5451], ["N", 0.1667, 0.8333, 0.5451], ["N", 0.0, 0.0, 0.5451], ["N", 0.1667, 0.3333, 0.5451], ["N", 0.3333, 0.6667, 0.5451], ["N", 0.3333, 0.1667, 0.5451], ["N", 0.5, 0.5, 0.5451], ["N", 0.6667, 0.8333, 0.5451], ["N", 0.5, 0.0, 0.5451], ["N", 0.6667, 0.3333, 0.5451], ["N", 0.8333, 0.6667, 0.5451], ["N", 0.8333, 0.1667, 0.5451], ["Ga", 0.0, 0.5, 0.5021], ["Ga", 0.1667, 0.8333, 0.5021], ["Ga", 0.0, 0.0, 0.5021], ["Ga", 0.1667, 0.3333, 0.5021], ["Ga", 0.3333, 0.6667, 0.5021], ["Ga", 0.3333, 0.1667, 0.5021], ["Ga", 0.5, 0.5, 0.5021], ["Ga", 0.6667, 0.8333, 0.5021], ["Ga", 0.5, 0.0, 0.5021], ["Ga", 0.6667, 0.3333, 0.5021], ["Ga", 0.8333, 0.6667, 0.5021], ["Ga", 0.8333, 0.1667, 0.5021], ["N", 0.1667, 0.6667, 0.4881], ["N", 0.3333, 1.0, 0.4881], ["N", 0.1667, 0.1667, 0.4881], ["N", 0.3333, 0.5, 0.4881], ["N", 0.5, 0.8333, 0.4881], ["N", 0.5, 0.3333, 0.4881], ["N", 0.6667, 0.6667, 0.4881], ["N", 0.8333, 1.0, 0.4881], ["N", 0.6667, 0.1667, 0.4881], ["N", 0.8333, 0.5, 0.4881], ["N", 0.0, 0.8333, 0.4881], ["N", 1.0, 0.3333, 0.4881], ["Ga", 0.1667, 0.6667, 0.4451], ["Ga", 0.3333, 1.0, 0.4451], ["Ga", 0.1667, 0.1667, 0.4451], ["Ga", 0.3333, 0.5, 0.4451], ["Ga", 0.5, 0.8333, 0.4451], ["Ga", 0.5, 0.3333, 0.4451], ["Ga", 0.6667, 0.6667, 0.4451], ["Ga", 0.8333, 1.0, 0.4451], ["Ga", 0.6667, 0.1667, 0.4451], ["Ga", 0.8333, 0.5, 0.4451], ["Ga", 0.0, 0.8333, 0.4451], ["Ga", 1.0, 0.3333, 0.4451], ["N", 0.0, 0.5, 0.431], ["N", 0.1667, 0.8333, 0.431], ["N", 0.0, 0.0, 0.431], ["N", 0.1667, 0.3333, 0.431], ["N", 0.3333, 0.6667, 0.431], ["N", 0.3333, 0.1667, 0.431], ["N", 0.5, 0.5, 0.431], ["N", 0.6667, 0.8333, 0.431], ["N", 0.5, 0.0, 0.431], ["N", 0.6667, 0.3333, 0.431], ["N", 0.8333, 0.6667, 0.431], ["N", 0.8333, 0.1667, 0.431], ["Ga", 0.0, 0.5, 0.3881], ["Ga", 0.1667, 0.8333, 0.3881], ["Ga", 0.0, 0.0, 0.3881], ["Ga", 0.1667, 0.3333, 0.3881], ["Ga", 0.3333, 0.6667, 0.3881], ["Ga", 0.3333, 0.1667, 0.3881], ["Ga", 0.5, 0.5, 0.3881], ["Ga", 0.6667, 0.8333, 0.3881], ["Ga", 0.5, 0.0, 0.3881], ["Ga", 0.6667, 0.3333, 0.3881], ["Ga", 0.8333, 0.6667, 0.3881], ["Ga", 0.8333, 0.1667, 0.3881], ["N", 0.1667, 0.6667, 0.374], ["N", 0.3333, 1.0, 0.374], ["N", 0.1667, 0.1667, 0.374], ["N", 0.3333, 0.5, 0.374], ["N", 0.5, 0.8333, 0.374], ["N", 0.5, 0.3333, 0.374], ["N", 0.6667, 0.6667, 0.374], ["N", 0.8333, 1.0, 0.374], ["N", 0.6667, 0.1667, 0.374], ["N", 0.8333, 0.5, 0.374], ["N", 0.0, 0.8333, 0.374], ["N", 1.0, 0.3333, 0.374], ["H", 0.3333, 1.0, 0.3516], ["H", 0.1667, 0.1667, 0.3516], ["H", 0.3333, 0.5, 0.3516], ["H", 0.5, 0.8333, 0.3516], ["H", 0.6667, 0.6667, 0.3516], ["H", 0.6667, 0.1667, 0.3516], ["H", 0.8333, 0.5, 0.3516], ["H", 0.0, 0.8333, 0.3516], ["H", 1.0, 0.3333, 0.3516], ["Ga", 0.0037, 0.4856, 0.9955], ["Ga", 0.1687, 0.828, 0.9977], ["Ga", 0.0038, 0.9972, 0.9983], ["Ga", 0.1715, 0.3256, 0.0002], ["Ga", 0.3307, 0.6573, 0.9971], ["Ga", 0.3374, 0.1595, 0.0015], ["Ga", 0.5109, 0.5008, 0.0025], ["Ga", 0.6731, 0.8318, 0.0009], ["Ga", 0.4996, 0.9893, 0.0014], ["Ga", 0.6687, 0.3203, 0.9976], ["Ga", 0.8459, 0.666, 0.9998], ["Ga", 0.8349, 0.1605, 0.0067], ["N", 0.1643, 0.6574, 0.012], ["N", 0.3322, 0.991, 0.0147], ["N", 0.171, 0.1608, 0.0142], ["N", 0.3393, 0.4977, 0.0137], ["N", 0.4999, 0.8214, 0.0131], ["N", 0.5075, 0.3301, 0.0139], ["N", 0.6781, 0.6672, 0.0144], ["N", 0.8369, 0.9925, 0.0162], ["N", 0.6632, 0.1587, 0.0159], ["N", 0.837, 0.4911, 0.0106], ["N", 0.0067, 0.8325, 0.0137], ["N", 0.0073, 0.3296, 0.015], ["Ga", 0.166, 0.6653, 0.0556], ["Ga", 0.3323, 0.9982, 0.0571], ["Ga", 0.1666, 0.1657, 0.0569], ["Ga", 0.3338, 0.5004, 0.0567], ["Ga", 0.4995, 0.8309, 0.0566], ["Ga", 0.5014, 0.3327, 0.057], ["Ga", 0.6688, 0.6674, 0.0573], ["Ga", 0.8342, 0.9979, 0.0581], ["Ga", 0.6649, 0.1661, 0.058], ["Ga", 0.834, 0.4981, 0.0556], ["Ga", 0.0016, 0.834, 0.0565], ["Ga", 0.0024, 0.3351, 0.0574], ["N", 0.0, 0.5, 0.0711], ["N", 0.1667, 0.8333, 0.0711], ["N", 0.0, 0.0, 0.0711], ["N", 0.1667, 0.3333, 0.0711], ["N", 0.3333, 0.6667, 0.0711], ["N", 0.3333, 0.1667, 0.0711], ["N", 0.5, 0.5, 0.0711], ["N", 0.6667, 0.8333, 0.0711], ["N", 0.5, 0.0, 0.0711], ["N", 0.6667, 0.3333, 0.0711], ["N", 0.8333, 0.6667, 0.0711], ["N", 0.8333, 0.1667, 0.0711], ["Ga", 0.0, 0.5, 0.1141], ["Ga", 0.1667, 0.8333, 0.1141], ["Ga", 0.0, 0.0, 0.1141], ["Ga", 0.1667, 0.3333, 0.1141], ["Ga", 0.3333, 0.6667, 0.1141], ["Ga", 0.3333, 0.1667, 0.1141], ["Ga", 0.5, 0.5, 0.1141], ["Ga", 0.6667, 0.8333, 0.1141], ["Ga", 0.5, 0.0, 0.1141], ["Ga", 0.6667, 0.3333, 0.1141], ["Ga", 0.8333, 0.6667, 0.1141], ["Ga", 0.8333, 0.1667, 0.1141], ["N", 0.1667, 0.6667, 0.1281], ["N", 0.3333, 1.0, 0.1281], ["N", 0.1667, 0.1667, 0.1281], ["N", 0.3333, 0.5, 0.1281], ["N", 0.5, 0.8333, 0.1281], ["N", 0.5, 0.3333, 0.1281], ["N", 0.6667, 0.6667, 0.1281], ["N", 0.8333, 1.0, 0.1281], ["N", 0.6667, 0.1667, 0.1281], ["N", 0.8333, 0.5, 0.1281], ["N", 0.0, 0.8333, 0.1281], ["N", 1.0, 0.3333, 0.1281], ["Ga", 0.1667, 0.6667, 0.1711], ["Ga", 0.3333, 1.0, 0.1711], ["Ga", 0.1667, 0.1667, 0.1711], ["Ga", 0.3333, 0.5, 0.1711], ["Ga", 0.5, 0.8333, 0.1711], ["Ga", 0.5, 0.3333, 0.1711], ["Ga", 0.6667, 0.6667, 0.1711], ["Ga", 0.8333, 1.0, 0.1711], ["Ga", 0.6667, 0.1667, 0.1711], ["Ga", 0.8333, 0.5, 0.1711], ["Ga", 0.0, 0.8333, 0.1711], ["Ga", 1.0, 0.3333, 0.1711], ["N", 0.0, 0.5, 0.1852], ["N", 0.1667, 0.8333, 0.1852], ["N", 0.0, 0.0, 0.1852], ["N", 0.1667, 0.3333, 0.1852], ["N", 0.3333, 0.6667, 0.1852], ["N", 0.3333, 0.1667, 0.1852], ["N", 0.5, 0.5, 0.1852], ["N", 0.6667, 0.8333, 0.1852], ["N", 0.5, 0.0, 0.1852], ["N", 0.6667, 0.3333, 0.1852], ["N", 0.8333, 0.6667, 0.1852], ["N", 0.8333, 0.1667, 0.1852], ["Ga", 0.0, 0.5, 0.2282], ["Ga", 0.1667, 0.8333, 0.2282], ["Ga", 0.0, 0.0, 0.2282], ["Ga", 0.1667, 0.3333, 0.2282], ["Ga", 0.3333, 0.6667, 0.2282], ["Ga", 0.3333, 0.1667, 0.2282], ["Ga", 0.5, 0.5, 0.2282], ["Ga", 0.6667, 0.8333, 0.2282], ["Ga", 0.5, 0.0, 0.2282], ["Ga", 0.6667, 0.3333, 0.2282], ["Ga", 0.8333, 0.6667, 0.2282], ["Ga", 0.8333, 0.1667, 0.2282], ["N", 0.1667, 0.6667, 0.2422], ["N", 0.3333, 1.0, 0.2422], ["N", 0.1667, 0.1667, 0.2422], ["N", 0.3333, 0.5, 0.2422], ["N", 0.5, 0.8333, 0.2422], ["N", 0.5, 0.3333, 0.2422], ["N", 0.6667, 0.6667, 0.2422], ["N", 0.8333, 1.0, 0.2422], ["N", 0.6667, 0.1667, 0.2422], ["N", 0.8333, 0.5, 0.2422], ["N", 0.0, 0.8333, 0.2422], ["N", 1.0, 0.3333, 0.2422], ["H", 0.3333, 1.0, 0.2646], ["H", 0.1667, 0.1667, 0.2646], ["H", 0.3333, 0.5, 0.2646], ["H", 0.5, 0.8333, 0.2646], ["H", 0.6667, 0.6667, 0.2646], ["H", 0.6667, 0.1667, 0.2646], ["H", 0.8333, 0.5, 0.2646], ["H", 0.0, 0.8333, 0.2646], ["H", 1.0, 0.3333, 0.2646], ["O", 0.1027, 0.4207, 0.9032], ["Al", 0.4916, 0.128, 0.9453], ["Al", 0.5016, 0.7105, 0.6653], ["O", 0.8583, 0.6902, 0.9581], ["O", 0.0387, 0.0243, 0.7607], ["O", 0.5017, 0.3102, 0.9121], ["O", 0.9973, 0.4273, 0.9553], ["O", 0.05, 0.1486, 0.8872], ["O", 0.3489, 0.3836, 0.7068], ["O", 0.1937, 0.0777, 0.7051], ["O", 0.4863, 0.7796, 0.9057], ["O", 0.0574, 0.5037, 0.6543], ["Al", 0.674, 0.3241, 0.7426], ["O", 0.8271, 0.4943, 0.7432], ["Al", 0.1458, 0.672, 0.6766], ["O", 0.8932, 0.5961, 0.907], ["O", 0.3203, 0.817, 0.7961], ["Al", 0.4332, 0.1629, 0.887], ["O", 0.138, 0.6924, 0.9076], ["Al", 0.0879, 0.0162, 0.8804], ["Al", 0.738, 0.7281, 0.8727], ["O", 0.3623, 0.2014, 0.66], ["O", 0.1378, 0.6519, 0.7523], ["Al", 0.2829, 0.9787, 0.7162], ["O", 0.676, 0.0567, 0.8683], ["Al", 0.8579, 0.0972, 0.8798], ["O", 0.293, 0.6392, 0.9561], ["Al", 0.6504, 0.1254, 0.7801], ["Al", 0.5197, 0.9601, 0.6909], ["Al", 0.5988, 0.1269, 0.8458], ["O", 0.505, 0.7884, 0.699], ["Al", 0.2101, 0.0681, 0.7758], ["Al", 0.8311, 0.2626, 0.9405], ["O", 0.9853, 0.3973, 0.7987], ["O", 0.8634, 0.6994, 0.855], ["Al", 0.8967, 0.2256, 0.8159], ["Sc", 0.3906, 0.3541, 0.9418], ["O", 0.3498, 0.7037, 0.6521], ["O", 0.0443, 0.9599, 0.8435], ["O", 0.9861, 0.539, 0.8611], ["O", 0.5522, 0.6406, 0.863], ["Al", 0.2582, 0.2441, 0.6836], ["O", 0.0113, 0.6601, 0.8037], ["O", 0.2753, 0.8207, 0.7029], ["O", 0.9777, 0.3357, 0.7144], ["O", 0.4097, 0.6973, 0.7497], ["O", 0.4284, 0.0368, 0.9115], ["O", 0.5134, 0.0503, 0.6573], ["Al", 0.2355, 0.0085, 0.8364], ["O", 0.7641, 0.2217, 0.7481], ["O", 0.0319, 0.8618, 0.9016], ["O", 0.4165, 0.0109, 0.84], ["Al", 0.0115, 0.7452, 0.9322], ["O", 0.9576, 0.826, 0.7112], ["O", 0.5754, 0.238, 0.7743], ["Al", 0.4552, 0.7858, 0.7838], ["Al", 0.1635, 0.7887, 0.7795], ["O", 0.5523, 0.5231, 0.9619], ["O", 0.5592, 0.5431, 0.7551], ["Al", 0.9978, 0.5016, 0.8997], ["O", 0.6704, 0.8559, 0.6539], ["O", 0.7165, 0.1874, 0.8157], ["O", 0.83, 0.1101, 0.9178], ["Al", 0.0855, 0.4017, 0.6819], ["O", 0.7023, 0.8352, 0.9588], ["Al", 0.0234, 0.7182, 0.876], ["O", 0.1241, 0.9088, 0.7993], ["Al", 0.2804, 0.6893, 0.7268], ["O", 0.9771, 0.6345, 0.6921], ["O", 0.8176, 0.6622, 0.6523], ["O", 0.9887, 0.0112, 0.9591], ["O", 0.5241, 0.5612, 0.6558], ["O", 0.375, 0.1776, 0.9615], ["O", 0.8157, 0.1382, 0.9677], ["Al", 0.8637, 0.6371, 0.7184], ["O", 0.3491, 0.2525, 0.7614], ["O", 0.2809, 0.4328, 0.8545], ["Sc", 0.3297, 0.8165, 0.9308], ["Al", 0.1262, 0.3274, 0.8727], ["Al", 0.6628, 0.5352, 0.6703], ["Al", 0.4491, 0.3819, 0.7352], ["Al", 0.841, 0.0146, 0.9481], ["O", 0.7538, 0.8598, 0.7485], ["O", 0.6433, 0.3662, 0.6588], ["O", 0.2701, 0.1051, 0.8719], ["O", 0.9291, 0.0721, 0.707], ["O", 0.7002, 0.6137, 0.7049], ["O", 0.583, 0.9532, 0.7757], ["Al", 0.6989, 0.6783, 0.9473], ["Al", 0.9619, 0.7932, 0.8209], ["O", 0.6659, 0.6475, 0.9092], ["O", 0.1984, 0.5641, 0.6995], ["O", 0.23, 0.6177, 0.831], ["O", 0.8796, 0.0883, 0.7951], ["O", 0.1286, 0.8072, 0.6545], ["Al", 0.972, 0.7922, 0.6716], ["Al", 0.0214, 0.9985, 0.7226], ["O", 0.3125, 0.1469, 0.8095], ["O", 0.209, 0.3419, 0.9604], ["O", 0.1682, 0.3162, 0.6622], ["O", 0.3523, 0.4819, 0.9172], ["Al", 0.8629, 0.939, 0.7789], ["Al", 0.1948, 0.4676, 0.9382], ["Al", 0.5141, 0.2075, 0.6788], ["O", 0.5897, 0.2588, 0.8655], ["O", 0.8081, 0.7713, 0.7989], ["Al", 0.3881, 0.6019, 0.8387], ["O", 0.6675, 0.2653, 0.9565], ["O", 0.8868, 0.1665, 0.6533], ["O", 0.9545, 0.2452, 0.8527], ["Al", 0.6161, 0.6088, 0.7931], ["O", 0.1568, 0.8147, 0.9571], ["O", 0.5675, 0.4492, 0.8088], ["Al", 0.8393, 0.1624, 0.7193], ["Al", 0.4614, 0.2875, 0.7937], ["Sc", 0.9834, 0.454, 0.7544], ["O", 0.7678, 0.8996, 0.8757], ["Sc", 0.595, 0.714, 0.7307], ["Al", 0.317, 0.8133, 0.8361], ["O", 0.7027, 0.0516, 0.6964], ["O", 0.5642, 0.3294, 0.7151], ["O", 0.4595, 0.7958, 0.8476], ["O", 0.239, 0.9464, 0.7528], ["O", 0.8273, 0.3442, 0.9069], ["Al", 0.4882, 0.6209, 0.8999], ["Al", 0.0503, 0.5463, 0.8248], ["Al", 0.8274, 0.0083, 0.6721], ["Sc", 0.7037, 0.4158, 0.8957], ["O", 0.9555, 0.9462, 0.6576], ["Al", 0.5883, 0.8752, 0.8745], ["O", 0.4932, 0.6643, 0.8037], ["O", 0.4637, 0.0744, 0.7078], ["O", 0.1706, 0.8224, 0.8512], ["O", 0.4669, 0.9701, 0.9617]]}, "structure_after_r2scan": {"lattice_angstrom": [[9.567, 5.524, 0.0], [-9.567, 5.524, 0.0], [0.0, 0.0, 45.533]], "sites_fractional": [["Ga", 0.0035, 0.5021, 0.6161], ["Ga", 0.1623, 0.8354, 0.6153], ["Ga", 0.9925, 0.9972, 0.6179], ["Ga", 0.16, 0.3319, 0.6196], ["Ga", 0.3291, 0.6734, 0.6132], ["Ga", 0.3342, 0.1727, 0.6184], ["Ga", 0.4962, 0.5095, 0.6151], ["Ga", 0.6704, 0.8422, 0.6132], ["Ga", 0.5017, 0.008, 0.6177], ["Ga", 0.6654, 0.3413, 0.618], ["Ga", 0.8306, 0.6696, 0.6127], ["Ga", 0.8369, 0.1724, 0.6158], ["N", 0.1628, 0.6713, 0.6006], ["N", 0.3322, 0.0054, 0.6036], ["N", 0.164, 0.1668, 0.6051], ["N", 0.3256, 0.4993, 0.6028], ["N", 0.5019, 0.843, 0.6012], ["N", 0.4982, 0.3402, 0.6031], ["N", 0.6636, 0.671, 0.6003], ["N", 0.8359, 0.0054, 0.6006], ["N", 0.6686, 0.1759, 0.6034], ["N", 0.834, 0.501, 0.6028], ["N", 0.9978, 0.8373, 0.601], ["N", 0.0033, 0.3376, 0.6017], ["Ga", 0.1655, 0.6671, 0.5585], ["Ga", 0.3335, 0.0009, 0.56], ["Ga", 0.1661, 0.1667, 0.5607], ["Ga", 0.3314, 0.4987, 0.5595], ["Ga", 0.5006, 0.8355, 0.5588], ["Ga", 0.4999, 0.3339, 0.5597], ["Ga", 0.666, 0.6672, 0.5581], ["Ga", 0.8345, 0.001, 0.5586], ["Ga", 0.6672, 0.168, 0.56], ["Ga", 0.8335, 0.4989, 0.5594], ["Ga", 0.0003, 0.8347, 0.5587], ["Ga", 0.0012, 0.3338, 0.5593], ["N", 0.0, 0.5, 0.5451], ["N", 0.1667, 0.8333, 0.5451], ["N", 0.0, 0.0, 0.5451], ["N", 0.1667, 0.3333, 0.5451], ["N", 0.3333, 0.6667, 0.5451], ["N", 0.3333, 0.1667, 0.5451], ["N", 0.5, 0.5, 0.5451], ["N", 0.6667, 0.8333, 0.5451], ["N", 0.5, 0.0, 0.5451], ["N", 0.6667, 0.3333, 0.5451], ["N", 0.8333, 0.6667, 0.5451], ["N", 0.8333, 0.1667, 0.5451], ["Ga", 0.0, 0.5, 0.5021], ["Ga", 0.1667, 0.8333, 0.5021], ["Ga", 0.0, 0.0, 0.5021], ["Ga", 0.1667, 0.3333, 0.5021], ["Ga", 0.3333, 0.6667, 0.5021], ["Ga", 0.3333, 0.1667, 0.5021], ["Ga", 0.5, 0.5, 0.5021], ["Ga", 0.6667, 0.8333, 0.5021], ["Ga", 0.5, 0.0, 0.5021], ["Ga", 0.6667, 0.3333, 0.5021], ["Ga", 0.8333, 0.6667, 0.5021], ["Ga", 0.8333, 0.1667, 0.5021], ["N", 0.1667, 0.6667, 0.4881], ["N", 0.3333, 1.0, 0.4881], ["N", 0.1667, 0.1667, 0.4881], ["N", 0.3333, 0.5, 0.4881], ["N", 0.5, 0.8333, 0.4881], ["N", 0.5, 0.3333, 0.4881], ["N", 0.6667, 0.6667, 0.4881], ["N", 0.8333, 1.0, 0.4881], ["N", 0.6667, 0.1667, 0.4881], ["N", 0.8333, 0.5, 0.4881], ["N", 0.0, 0.8333, 0.4881], ["N", 1.0, 0.3333, 0.4881], ["Ga", 0.1667, 0.6667, 0.4451], ["Ga", 0.3333, 1.0, 0.4451], ["Ga", 0.1667, 0.1667, 0.4451], ["Ga", 0.3333, 0.5, 0.4451], ["Ga", 0.5, 0.8333, 0.4451], ["Ga", 0.5, 0.3333, 0.4451], ["Ga", 0.6667, 0.6667, 0.4451], ["Ga", 0.8333, 1.0, 0.4451], ["Ga", 0.6667, 0.1667, 0.4451], ["Ga", 0.8333, 0.5, 0.4451], ["Ga", 0.0, 0.8333, 0.4451], ["Ga", 1.0, 0.3333, 0.4451], ["N", 0.0, 0.5, 0.431], ["N", 0.1667, 0.8333, 0.431], ["N", 0.0, 0.0, 0.431], ["N", 0.1667, 0.3333, 0.431], ["N", 0.3333, 0.6667, 0.431], ["N", 0.3333, 0.1667, 0.431], ["N", 0.5, 0.5, 0.431], ["N", 0.6667, 0.8333, 0.431], ["N", 0.5, 0.0, 0.431], ["N", 0.6667, 0.3333, 0.431], ["N", 0.8333, 0.6667, 0.431], ["N", 0.8333, 0.1667, 0.431], ["Ga", 0.0, 0.5, 0.3881], ["Ga", 0.1667, 0.8333, 0.3881], ["Ga", 0.0, 0.0, 0.3881], ["Ga", 0.1667, 0.3333, 0.3881], ["Ga", 0.3333, 0.6667, 0.3881], ["Ga", 0.3333, 0.1667, 0.3881], ["Ga", 0.5, 0.5, 0.3881], ["Ga", 0.6667, 0.8333, 0.3881], ["Ga", 0.5, 0.0, 0.3881], ["Ga", 0.6667, 0.3333, 0.3881], ["Ga", 0.8333, 0.6667, 0.3881], ["Ga", 0.8333, 0.1667, 0.3881], ["N", 0.1667, 0.6667, 0.374], ["N", 0.3333, 1.0, 0.374], ["N", 0.1667, 0.1667, 0.374], ["N", 0.3333, 0.5, 0.374], ["N", 0.5, 0.8333, 0.374], ["N", 0.5, 0.3333, 0.374], ["N", 0.6667, 0.6667, 0.374], ["N", 0.8333, 1.0, 0.374], ["N", 0.6667, 0.1667, 0.374], ["N", 0.8333, 0.5, 0.374], ["N", 0.0, 0.8333, 0.374], ["N", 1.0, 0.3333, 0.374], ["H", 0.3333, 1.0, 0.3516], ["H", 0.1667, 0.1667, 0.3516], ["H", 0.3333, 0.5, 0.3516], ["H", 0.5, 0.8333, 0.3516], ["H", 0.6667, 0.6667, 0.3516], ["H", 0.6667, 0.1667, 0.3516], ["H", 0.8333, 0.5, 0.3516], ["H", 0.0, 0.8333, 0.3516], ["H", 1.0, 0.3333, 0.3516], ["Ga", 0.001, 0.4873, 0.9957], ["Ga", 0.1661, 0.8298, 0.998], ["Ga", 0.0008, 0.9986, 0.9982], ["Ga", 0.1689, 0.3273, 0.0004], ["Ga", 0.3279, 0.6586, 0.9972], ["Ga", 0.3347, 0.161, 0.0016], ["Ga", 0.5083, 0.5019, 0.0025], ["Ga", 0.6707, 0.8331, 0.001], ["Ga", 0.4974, 0.9912, 0.0013], ["Ga", 0.6657, 0.3213, 0.9979], ["Ga", 0.8429, 0.6672, 0.9998], ["Ga", 0.8332, 0.1623, 0.0068], ["N", 0.1622, 0.6592, 0.0123], ["N", 0.3305, 0.9928, 0.0148], ["N", 0.1685, 0.1621, 0.0141], ["N", 0.3373, 0.4991, 0.0137], ["N", 0.4978, 0.8231, 0.013], ["N", 0.5054, 0.3316, 0.014], ["N", 0.6757, 0.6683, 0.0145], ["N", 0.8346, 0.9939, 0.0162], ["N", 0.6612, 0.1598, 0.016], ["N", 0.8347, 0.4925, 0.0108], ["N", 0.0039, 0.8338, 0.0137], ["N", 0.0054, 0.3314, 0.0151], ["Ga", 0.1656, 0.6655, 0.0556], ["Ga", 0.332, 0.9984, 0.0571], ["Ga", 0.1663, 0.1658, 0.0568], ["Ga", 0.3336, 0.5007, 0.0566], ["Ga", 0.4992, 0.8313, 0.0565], ["Ga", 0.5012, 0.3329, 0.0569], ["Ga", 0.6687, 0.6676, 0.0573], ["Ga", 0.834, 0.9981, 0.058], ["Ga", 0.6646, 0.1661, 0.058], ["Ga", 0.8339, 0.4984, 0.0555], ["Ga", 0.0013, 0.8342, 0.0564], ["Ga", 0.0023, 0.3353, 0.0574], ["N", 0.0, 0.5, 0.0711], ["N", 0.1667, 0.8333, 0.0711], ["N", 0.0, 0.0, 0.0711], ["N", 0.1667, 0.3333, 0.0711], ["N", 0.3333, 0.6667, 0.0711], ["N", 0.3333, 0.1667, 0.0711], ["N", 0.5, 0.5, 0.0711], ["N", 0.6667, 0.8333, 0.0711], ["N", 0.5, 0.0, 0.0711], ["N", 0.6667, 0.3333, 0.0711], ["N", 0.8333, 0.6667, 0.0711], ["N", 0.8333, 0.1667, 0.0711], ["Ga", 0.0, 0.5, 0.1141], ["Ga", 0.1667, 0.8333, 0.1141], ["Ga", 0.0, 0.0, 0.1141], ["Ga", 0.1667, 0.3333, 0.1141], ["Ga", 0.3333, 0.6667, 0.1141], ["Ga", 0.3333, 0.1667, 0.1141], ["Ga", 0.5, 0.5, 0.1141], ["Ga", 0.6667, 0.8333, 0.1141], ["Ga", 0.5, 0.0, 0.1141], ["Ga", 0.6667, 0.3333, 0.1141], ["Ga", 0.8333, 0.6667, 0.1141], ["Ga", 0.8333, 0.1667, 0.1141], ["N", 0.1667, 0.6667, 0.1281], ["N", 0.3333, 1.0, 0.1281], ["N", 0.1667, 0.1667, 0.1281], ["N", 0.3333, 0.5, 0.1281], ["N", 0.5, 0.8333, 0.1281], ["N", 0.5, 0.3333, 0.1281], ["N", 0.6667, 0.6667, 0.1281], ["N", 0.8333, 1.0, 0.1281], ["N", 0.6667, 0.1667, 0.1281], ["N", 0.8333, 0.5, 0.1281], ["N", 0.0, 0.8333, 0.1281], ["N", 1.0, 0.3333, 0.1281], ["Ga", 0.1667, 0.6667, 0.1711], ["Ga", 0.3333, 1.0, 0.1711], ["Ga", 0.1667, 0.1667, 0.1711], ["Ga", 0.3333, 0.5, 0.1711], ["Ga", 0.5, 0.8333, 0.1711], ["Ga", 0.5, 0.3333, 0.1711], ["Ga", 0.6667, 0.6667, 0.1711], ["Ga", 0.8333, 1.0, 0.1711], ["Ga", 0.6667, 0.1667, 0.1711], ["Ga", 0.8333, 0.5, 0.1711], ["Ga", 0.0, 0.8333, 0.1711], ["Ga", 1.0, 0.3333, 0.1711], ["N", 0.0, 0.5, 0.1852], ["N", 0.1667, 0.8333, 0.1852], ["N", 0.0, 0.0, 0.1852], ["N", 0.1667, 0.3333, 0.1852], ["N", 0.3333, 0.6667, 0.1852], ["N", 0.3333, 0.1667, 0.1852], ["N", 0.5, 0.5, 0.1852], ["N", 0.6667, 0.8333, 0.1852], ["N", 0.5, 0.0, 0.1852], ["N", 0.6667, 0.3333, 0.1852], ["N", 0.8333, 0.6667, 0.1852], ["N", 0.8333, 0.1667, 0.1852], ["Ga", 0.0, 0.5, 0.2282], ["Ga", 0.1667, 0.8333, 0.2282], ["Ga", 0.0, 0.0, 0.2282], ["Ga", 0.1667, 0.3333, 0.2282], ["Ga", 0.3333, 0.6667, 0.2282], ["Ga", 0.3333, 0.1667, 0.2282], ["Ga", 0.5, 0.5, 0.2282], ["Ga", 0.6667, 0.8333, 0.2282], ["Ga", 0.5, 0.0, 0.2282], ["Ga", 0.6667, 0.3333, 0.2282], ["Ga", 0.8333, 0.6667, 0.2282], ["Ga", 0.8333, 0.1667, 0.2282], ["N", 0.1667, 0.6667, 0.2422], ["N", 0.3333, 1.0, 0.2422], ["N", 0.1667, 0.1667, 0.2422], ["N", 0.3333, 0.5, 0.2422], ["N", 0.5, 0.8333, 0.2422], ["N", 0.5, 0.3333, 0.2422], ["N", 0.6667, 0.6667, 0.2422], ["N", 0.8333, 1.0, 0.2422], ["N", 0.6667, 0.1667, 0.2422], ["N", 0.8333, 0.5, 0.2422], ["N", 0.0, 0.8333, 0.2422], ["N", 1.0, 0.3333, 0.2422], ["H", 0.3333, 1.0, 0.2646], ["H", 0.1667, 0.1667, 0.2646], ["H", 0.3333, 0.5, 0.2646], ["H", 0.5, 0.8333, 0.2646], ["H", 0.6667, 0.6667, 0.2646], ["H", 0.6667, 0.1667, 0.2646], ["H", 0.8333, 0.5, 0.2646], ["H", 0.0, 0.8333, 0.2646], ["H", 1.0, 0.3333, 0.2646], ["O", 0.0914, 0.4216, 0.9035], ["Al", 0.485, 0.1306, 0.9452], ["Al", 0.4988, 0.7148, 0.6656], ["O", 0.8521, 0.6909, 0.9584], ["O", 0.026, 0.0259, 0.7613], ["O", 0.496, 0.3122, 0.9123], ["O", 0.9914, 0.4292, 0.9555], ["O", 0.0354, 0.1489, 0.8877], ["O", 0.3351, 0.3824, 0.7074], ["O", 0.1855, 0.0783, 0.7056], ["O", 0.475, 0.782, 0.9064], ["O", 0.0481, 0.5042, 0.6552], ["Al", 0.6614, 0.3262, 0.7432], ["O", 0.8137, 0.4961, 0.7441], ["Al", 0.1304, 0.6703, 0.6779], ["O", 0.8809, 0.5969, 0.9075], ["O", 0.3042, 0.8161, 0.7967], ["Al", 0.4213, 0.1638, 0.8871], ["O", 0.1258, 0.6921, 0.9089], ["Al", 0.0738, 0.0167, 0.8811], ["Al", 0.7229, 0.7292, 0.8724], ["O", 0.3547, 0.2024, 0.6603], ["O", 0.1202, 0.6502, 0.7534], ["Al", 0.2733, 0.9787, 0.717], ["O", 0.6612, 0.0582, 0.8687], ["Al", 0.843, 0.0973, 0.8798], ["O", 0.286, 0.6408, 0.9565], ["Al", 0.6377, 0.1275, 0.7803], ["Al", 0.5192, 0.9663, 0.6906], ["Al", 0.5828, 0.1255, 0.8456], ["O", 0.5013, 0.7951, 0.6988], ["Al", 0.1975, 0.0692, 0.7766], ["Al", 0.8227, 0.2624, 0.9406], ["O", 0.9695, 0.3988, 0.7994], ["O", 0.8478, 0.6989, 0.8553], ["Al", 0.8822, 0.2269, 0.8163], ["Sc", 0.3836, 0.3569, 0.9415], ["O", 0.3468, 0.7044, 0.6522], ["O", 0.0294, 0.9601, 0.8444], ["O", 0.9699, 0.5385, 0.8618], ["O", 0.5373, 0.6405, 0.8632], ["Al", 0.2488, 0.2434, 0.6839], ["O", 0.9953, 0.6614, 0.8045], ["O", 0.2545, 0.8167, 0.7042], ["O", 0.9705, 0.3377, 0.7153], ["O", 0.3959, 0.7012, 0.7498], ["O", 0.4186, 0.0391, 0.9117], ["O", 0.51, 0.054, 0.6573], ["Al", 0.2205, 0.0088, 0.8371], ["O", 0.7533, 0.2246, 0.7484], ["O", 0.0188, 0.862, 0.9021], ["O", 0.4004, 0.0104, 0.8406], ["Al", 0.0053, 0.7466, 0.9325], ["O", 0.9469, 0.8272, 0.7119], ["O", 0.5632, 0.2405, 0.7749], ["Al", 0.4396, 0.787, 0.7841], ["Al", 0.1477, 0.789, 0.7804], ["O", 0.5465, 0.5245, 0.9619], ["O", 0.5437, 0.5438, 0.7557], ["Al", 0.9871, 0.5034, 0.9003], ["O", 0.6679, 0.8601, 0.6542], ["O", 0.7024, 0.1879, 0.816], ["O", 0.8161, 0.1089, 0.9179], ["Al", 0.0791, 0.4033, 0.6826], ["O", 0.6978, 0.8367, 0.959], ["Al", 0.0061, 0.7177, 0.8762], ["O", 0.1105, 0.9102, 0.8001], ["Al", 0.2619, 0.6889, 0.7281], ["O", 0.9623, 0.633, 0.6928], ["O", 0.8098, 0.6643, 0.6527], ["O", 0.9821, 0.012, 0.9591], ["O", 0.5193, 0.5643, 0.6559], ["O", 0.3698, 0.1811, 0.9617], ["O", 0.8152, 0.1422, 0.9679], ["Al", 0.8517, 0.6383, 0.7193], ["O", 0.3355, 0.2529, 0.762], ["O", 0.2656, 0.4321, 0.8546], ["Sc", 0.321, 0.8183, 0.9312], ["Al", 0.1115, 0.3265, 0.8728], ["Al", 0.6559, 0.5369, 0.6709], ["Al", 0.435, 0.382, 0.7358], ["Al", 0.8348, 0.0162, 0.9479], ["O", 0.7394, 0.8606, 0.749], ["O", 0.6363, 0.3675, 0.6593], ["O", 0.2559, 0.1046, 0.873], ["O", 0.9228, 0.0749, 0.7076], ["O", 0.6893, 0.6144, 0.7055], ["O", 0.5667, 0.9548, 0.7764], ["Al", 0.6932, 0.6792, 0.9471], ["Al", 0.9469, 0.7944, 0.8214], ["O", 0.6556, 0.6514, 0.9093], ["O", 0.1881, 0.5658, 0.7003], ["O", 0.2129, 0.6169, 0.8317], ["O", 0.8652, 0.0917, 0.7946], ["O", 0.1172, 0.8035, 0.6548], ["Al", 0.9632, 0.7931, 0.6724], ["Al", 0.0141, 0.0002, 0.7232], ["O", 0.2982, 0.1485, 0.8104], ["O", 0.2026, 0.3446, 0.9606], ["O", 0.1614, 0.3176, 0.6623], ["O", 0.3428, 0.4838, 0.9175], ["Al", 0.8491, 0.9412, 0.7792], ["Al", 0.1845, 0.4687, 0.9384], ["Al", 0.5057, 0.2092, 0.6794], ["O", 0.5761, 0.259, 0.865], ["O", 0.7928, 0.7741, 0.7996], ["Al", 0.3712, 0.6017, 0.8393], ["O", 0.6611, 0.265, 0.957], ["O", 0.8814, 0.1691, 0.6536], ["O", 0.9394, 0.2448, 0.853], ["Al", 0.5991, 0.6093, 0.7937], ["O", 0.1508, 0.8181, 0.9576], ["O", 0.5523, 0.4508, 0.8095], ["Al", 0.8326, 0.1653, 0.7201], ["Al", 0.4474, 0.2886, 0.7945], ["Sc", 0.9683, 0.4519, 0.7553], ["O", 0.753, 0.9007, 0.8755], ["Sc", 0.5815, 0.7157, 0.731], ["Al", 0.3007, 0.8124, 0.8367], ["O", 0.6994, 0.0578, 0.6965], ["O", 0.5502, 0.3277, 0.7155], ["O", 0.4425, 0.7952, 0.8487], ["O", 0.2256, 0.9472, 0.7536], ["O", 0.8165, 0.3447, 0.9072], ["Al", 0.4777, 0.6238, 0.9005], ["Al", 0.034, 0.5474, 0.8254], ["Al", 0.8235, 0.0124, 0.6726], ["Sc", 0.6953, 0.4164, 0.8945], ["O", 0.9513, 0.9487, 0.658], ["Al", 0.5736, 0.8772, 0.8749], ["O", 0.4759, 0.6647, 0.8041], ["O", 0.4532, 0.0714, 0.7077], ["O", 0.1547, 0.8217, 0.8519], ["O", 0.4604, 0.9728, 0.9618]]}, "definitions": "The barrier for holes is the channel's valence edge less the insulator's, and that for electrons is the insulator's conduction edge less the channel's. By our own rule, the glass's valence edge passes over one filled level for every 20 anions, which in oxides usually puts it 0.2 to 0.7 eV under the highest, and with nitrogen can put it further. Its conduction edge passes over up to as many empty levels that are spread over fewer than ten atoms.", "run_times": ["r²SCAN and HSE06 on the channel's crystal (4 atoms): 11 s on 16 vCPUs (Intel Xeon).", "melt, quench and vibrations of the glass with PET-MAD, 6 runs (125 atoms): 1,288 to 2,532 s each on 4 vCPUs (AMD EPYC, Intel Xeon).", "r²SCAN relaxation of the glass in the DFT code, 6 runs (125 atoms): 91 to 264 s each on 16 vCPUs (AMD EPYC).", "levels of the glass in the DFT code, once with HSE06 and twice with dielectric-dependent PBE0, 6 runs (125 atoms): 146 to 462 s each on 16 vCPUs (AMD EPYC, Intel Xeon).", "melt and quench of the insulator on the channel with PET-MAD, 10 runs (302 atoms): 1,386 to 2,720 s each on 16 vCPUs (AMD EPYC).", "r²SCAN relaxation of the stack in the DFT code, 10 runs (392 atoms): 270 to 1,560 s each on 16 vCPUs (AMD EPYC, Intel Xeon)."]}